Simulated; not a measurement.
{"title": "Si₂H₆(g) → SiH₃* + SiH₃*, at two top atoms that face each other across a trough (bare Al and bare N) on AlN(10-10)", "sort": "dissociative adsorption", "process": "epitaxy on AlN from the vapour, or its doping, pretreatment or contamination", "equation": "Si₂H₆(g) → SiH₃* + SiH₃*", "surface": "AlN(10-10): the unreconstructed m-plane. It is clean. The site is two top atoms that face each other across a trough (Al and N), which are bare. In the equation, * marks a group on the surface.", "molecules": ["disilane"], "series": [{"series": "dissociative adsorption, as the reaction changes (crystal: AlN; face: (10-10); cover of the other sites: none; at two top atoms that face each other across a trough (bare Al and bare N))", "what_changes": "the reaction", "here": "Si₂H₆(g) → SiH₃* + SiH₃*"}, {"series": "dissociative adsorption, as the crystal changes (reaction: Si₂H₆(g) → SiH₃* + SiH₃*; face: (10-10); cover of the other sites: none; site: two top atoms that face each other across a trough)", "what_changes": "the crystal", "here": "AlN, at two top atoms that face each other across a trough (bare Al and bare N)"}, {"series": "dissociative adsorption, as the site changes (reaction: Si₂H₆(g) → SiH₃* + SiH₃*; crystal: AlN; face: (10-10); cover of the other sites: none)", "what_changes": "the site", "here": "at two top atoms that face each other across a trough (bare Al and bare N)"}], "method": {"slab": "The slab has 6 atomic layers, and was built at the bulk's r²SCAN+rVV10 lattice constants. Its lowest two layers are held, as is the underside's ending of H. The top's reconstruction and cover were chosen, and weren't tested against others. For this record DFT relaxed all but the 48 held atoms of the slab's 112 (Al₄₈N₄₈H₁₆), in a periodic cell of 12.42 by 9.95 Å at 90° (1.23 nm²) that is 25 Å high. Any DFT that went into making the slab beforehand, as for its lattice constants, was done in our DFT code, another plane-wave PAW code.", "dft": "Plane-wave PAW DFT in VASP 6.6.1, with a cutoff of 500 eV, a 2×2 mesh of k-points shifted from Γ by 0.5 and 0.5 of a step, Gaussian smearing of 0.02 eV and a dipole correction. Each gas is one molecule in a box, at the same cutoff. The PAW datasets are VASP's Al, H_GW, N_GW_new and Si, whose projectors are applied in real space on slabs. Structures were converged on r²SCAN+rVV10's own forces, to 0.03 eV/Å unless a doubt says otherwise, by our optimiser, in which a learned potential only chooses the next point. Each energy is then a single point from a fresh start, with its total moment held at a whole number. Where a closed shell on a slab had orbitals that polarise easily, or a narrow gap, a start with opposed moments was tried too, and a triplet if that won, if the gap was narrow or, in r²SCAN+rVV10, if one atom had filled and empty levels close together. A molecule with a small gap was tried at other total moments. Other methods began from r²SCAN+rVV10's moments, and on a slab kept an open shell's total. The lowest state is given, and that search can miss a lower one. The values in HSE06-D3(BJ), rev-vdW-DF2 and RPBE are such single points on r²SCAN+rVV10's structures, and not those methods' own minima or saddles. RPBE has no dispersion term, so can put a state that dispersion binds, as it does a large adsorbed molecule, far too high. The values on a finer k-mesh are single points on the same structures. Short launches in RPBE start each run, seed its spins, and print the charges of r²SCAN+rVV10's orbitals, which they then hold still. Their energies and forces, of which VASP can warn, aren't used.", "search": "Paths were searched with the potential PET-MAD (PET-MAD-S 1.6, learned from r²SCAN without spin), with D3(BJ) added. From 2 choices of reacting atoms it relaxed 240 poses with the bonds half made, tried to climb from 13 of them to saddles, and drove the bonds from 78 other starts, and found 0 paths. The choices were of these sorts: SiH₃ goes to the Al atom and SiH₃ to the N atom; SiH₃ goes to the N atom and SiH₃ to the Al atom. A path, or another reaction altogether, may exist.", "zero_point_terms": "They are harmonic, from the vibrations of 16 atoms at and around the reacting bonds, with all the others held. Each is for r²SCAN+rVV10's own states, and needn't suit a method whose value is between others. DFT's are from central differences of 0.03 Å, which soften the turning of an X–H, so that a free H₂'s or HF's reads up to about 200i cm⁻¹. "}, "known_errors": ["This sort of step missed our check against measurements. Against 3 measured activation energies of hydrides' and HCl's sticking on Si(001) and Ge(001), with zero-point terms added and the lowest of our mechanisms for each, r²SCAN+rVV10 was off by 0.33 eV on average (98% of their mean size), and too low in each. On the same structures the error was 0.26 eV (77%) in HSE06-D3(BJ), 0.21 eV (62%) in rev-vdW-DF2, 0.19 eV (57%) in RPBE. An apparent activation energy of sticking is only a rough measure of the saddle's energy from the gas. These checks, and any counts of repeated searches, are from calculations in our DFT code, another code. On our DFT code's structures for 81 cases, VASP's barriers and energies differed from that code's by a mean 0.016 eV in r²SCAN+rVV10 (1.4% of their mean size), by 0.009 eV or less in HSE06-D3(BJ) and RPBE (under 1%), and by 0.031 eV in rev-vdW-DF2 (3%). In the 38 quickest of 64 cases that were repeated whole, r²SCAN+rVV10's values differed by a median 0.013 eV (1%). But three of those searches ended with another path or site, and had values up to fourfold, or 1.5 eV, apart.", "In 94 random steps of this kind, a second search with two to four times the tries found a path more than 0.1 eV lower, or one with no barrier, in 6, where barriers averaged 1.0 eV. Six slower ones hadn't ended, and neither search can find a mechanism that wasn't among its routes.", "In our DFT code, a finer k-mesh moved barriers and reaction energies by under 0.01 eV on average (under 1%), and by 0.17 eV at most.", "Energies are electronic ones, extrapolated to no smearing, with no zero-point, thermal or entropy terms and no spin–orbit coupling. They hold for this slab and coverage, and the slab's size wasn't varied for this case."], "doubts": ["Some of these results are doubtful; see the notes after them."], "reacting_bonds": {"where_the_product's_search_began": "SiH₃ goes to the N atom and SiH₃ to the Al atom", "bonds_to_form": ["Si113–N14", "Si114–Al2"], "bonds_to_break": ["Si113–Si114"]}, "outcome": "No path for this step was found, so the barrier is unknown. One search ended thus: “The search with the potential found no path.” The product is the lowest that a separate search with the potential found, relaxed by DFT.", "values": [{"quantity": "barrier", "definition": "No path was found.", "eV": null}, {"quantity": "reaction energy, with further reactions"}], "notes": ["HSE06-D3(BJ)'s exact exchange is on VASP's coarser grid (PRECFOCK = Fast). "], "states": {"about": "All of these are r²SCAN+rVV10's, unless a key names another method. An atom's number is its place in the cell, and a bonded neighbour is any atom within about 1.3 times the sum of the covalent radii, which at a saddle can be a mere contact. Energies count from the surface before the step, with any arriving gas far away. Stiff vibrations are the harmonic ones above 1300 cm⁻¹, of the atoms around the reacting bonds alone. A slab's gap and edges are those of the whole thin slab at its k-points, surface states and underside included, so they aren't the material's own. Those points omit Γ, so they can overstate even the slab's gap, and serve only to compare states. Where a molecule has no bound empty level, its LUMO is a state of its box. The dipole is the whole cell's, and is positive where its positive end is on top. Bader's charges are from VASP's smooth valence density, in basins that critic2 found, and in tests lay up to 0.23 e from those of our DFT code (about 6% of Si's, and 10% of H's). ", "in_order": [{"state": "the surface before the step", "is": "a minimum", "bonded_neighbours_Å": {"Al2": "N6 1.76, N22 1.84, N23 1.84", "N14": "Al10 1.76, Al18 1.83, Al19 1.83"}, "bader_charges_e": {"Al2": 2.33, "N14": -2.32}, "gap_eV": {"r²SCAN+rVV10": 3.42, "HSE06-D3(BJ)": 4.17}, "band_edges_from_the_vacuum_eV": {"r²SCAN+rVV10": {"highest_filled": -5.84, "lowest_empty": -2.42}, "HSE06-D3(BJ)": {"highest_filled": -6.33, "lowest_empty": -2.16}}, "dipole_e_Å": 0.96}, {"state": "the arriving gas", "is": "a molecule of Si₂H₆", "lengths_Å": {"Si113–Si114": 2.33}, "stiff_vibrations_per_cm": [2206, 2213, 2216, 2217, 2226, 2227], "bonded_neighbours_Å": {"Si113": "H118 1.48, H119 1.48, H120 1.48, Si114 2.33", "Si114": "H117 1.48, H115 1.48, H116 1.48, Si113 2.33"}, "bader_charges_e": {"Si113": 1.92, "Si114": 1.92}, "homo_lumo_gap_eV": {"r²SCAN+rVV10": 7.19, "HSE06-D3(BJ)": 7.48}}, {"state": "the surface after the step", "is": "a minimum", "energy_eV": -2.18, "lengths_Å": {"Si113–N14": 1.66, "Si114–Al2": 2.98, "Si113–Si114": 3.85}, "stiff_vibrations_per_cm": [1700, 1716, 2154, 2168, 2232, 2263], "bonded_neighbours_Å": {"Al2": "H117 1.80, N23 1.86, N6 1.88, N22 1.90, Si114 2.98", "N14": "Si113 1.66, Al18 1.86, Al19 1.87", "Si113": "H120 1.47, H118 1.48, H119 1.64, N14 1.66, Al10 2.81", "Si114": "H116 1.49, H115 1.50, H117 1.61, Al3 2.53, Al2 2.98"}, "bader_charges_e": {"Al2": 2.38, "N14": -2.31, "Si113": 2.73, "Si114": 1.27, "sum over the atoms from the gas": -0.09}, "gap_eV": {"r²SCAN+rVV10": 3.02, "HSE06-D3(BJ)": 3.74}, "band_edges_from_the_vacuum_eV": {"r²SCAN+rVV10": {"highest_filled": -5.29, "lowest_empty": -2.27}, "HSE06-D3(BJ)": {"highest_filled": -5.74, "lowest_empty": -2.0}}, "dipole_e_Å": 1.02, "other_bonds_since_the_reactants": "Al2–H117, Al3–Si114, N6–Al10, Al10–Si113 and Al10–H119 formed, and Al10–N14 parted"}]}, "structures": {"about": "Positions in Å of the reacting groups and the atoms that hold them, with the vacuum along +z. The slab is periodic in its plane, so two bonded atoms may be printed a cell apart. The minima and saddles are r²SCAN+rVV10's.", "the surface before the step": "Al2 4.66 2.59 13.52; Al3 7.76 2.59 13.52; N6 4.66 4.34 13.72; Al10 4.66 -2.39 13.52; N14 4.66 -0.64 13.72; Al18 3.10 -0.05 12.96; Al19 6.21 -0.05 12.96; N22 3.10 1.85 12.88; N23 6.21 1.85 12.88", "the surface after the step": "Al2 4.71 2.71 13.68; Al3 7.72 2.54 13.79; N6 4.66 4.59 13.63; Al10 4.65 6.52 13.73; N14 4.68 -0.49 13.85; Al18 3.12 -0.01 12.97; Al19 6.23 0.01 12.93; N22 3.16 1.92 12.93; N23 6.18 1.93 12.84; Si113 4.75 -1.14 15.37; Si114 6.52 2.22 15.99; H115 6.20 0.99 16.78; H116 6.39 3.33 16.98; H117 5.02 2.35 15.42; H118 3.63 -0.90 16.32; H119 4.54 -2.77 15.30; H120 6.05 -1.25 16.06"}, "notes_on_the_results": {"doubts": ["By the surface after the step, Al2–H117 formed too. The equation doesn't show that, and the energies include it."]}, "run_times": ["relaxations with the learned potential PET-MAD and D3(BJ) (112 atoms): 27 s on 8 vCPUs (Intel Xeon).", "search for the step's paths with the learned potential PET-MAD and D3(BJ), 2 runs (120 atoms): 1,973 to 5,128 s each on 16 vCPUs (AMD EPYC).", "search for the lowest product with the learned potential PET-MAD and D3(BJ) (120 atoms): 652 s on 16 vCPUs (AMD EPYC).", "r²SCAN+rVV10 relaxation in VASP, with the learned potential PET-MAD choosing the steps, 2 runs (112 to 120 atoms): 433 to 574 s each on 32 vCPUs (AMD EPYC).", "r²SCAN+rVV10 single point in VASP, after a rough start in RPBE, 4 runs (112 to 120 atoms): 318 to 939 s each on 32 vCPUs (AMD EPYC, Intel Xeon).", "r²SCAN+rVV10 relaxation of a molecule in VASP, with the learned potential PET-MAD choosing the steps (8 atoms): 123 s on 8 vCPUs (AMD EPYC).", "r²SCAN+rVV10 single point of a molecule in VASP, after a rough start in RPBE, 2 runs (8 atoms): 54 to 136 s each on 8 vCPUs (AMD EPYC).", "rev-vdW-DF2 single point of a molecule in VASP, after a rough start in RPBE (8 atoms): 43 s on 8 vCPUs (AMD EPYC).", "RPBE single point of a molecule in VASP, after a rough start in RPBE (8 atoms): 23 s on 8 vCPUs (AMD EPYC).", "HSE06-D3(BJ) single point of a molecule in VASP, after a rough start in RPBE (8 atoms): 31 s on 8 vCPUs (AMD EPYC).", "rev-vdW-DF2 single point in VASP, after a rough start in RPBE, 2 runs (112 to 120 atoms): 312 to 318 s each on 16 vCPUs (AMD EPYC).", "RPBE single point in VASP, after a rough start in RPBE, 2 runs (112 to 120 atoms): 305 to 336 s each on 16 vCPUs (AMD EPYC).", "HSE06-D3(BJ) single point in VASP, after a rough start in RPBE, 2 runs (112 to 120 atoms): 1,467 to 2,215 s each on 32 vCPUs (AMD EPYC).", "r²SCAN+rVV10 force constants by finite differences in VASP, 2 runs (112 to 120 atoms): 4,051 to 10,683 s each on 32 vCPUs (AMD EPYC).", "r²SCAN+rVV10 force constants by finite differences in VASP (8 atoms): 1,720 s on 8 vCPUs (AMD EPYC)."]}